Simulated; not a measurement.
{"formula": "FrKAu2", "space_group": "Amm2", "property": "spin–orbit splittings at the band edges", "method": {"name": "r²SCAN with spin–orbit coupling", "program": "dft", "known_error": "In our tests on 11 semiconductors with no atom heavier than tellurium, r²SCAN's split-off energies were typically 5% under the measured ones (in Carrier and Wei, arXiv:cond-mat/0403409), while its gaps are usually too narrow, and its spin splittings have had only one test against measurement (Sakano et al., arXiv:1205.3005)."}, "notes": ["The bands, and so the gap, were made self-consistent with spin–orbit coupling, with no atom moved.", "The remaining notes are on the crystal's structure and ground state.", "Nearly all the compounds of Fr from which the hull is built are copies of like elements' compounds, so a missing competing phase is likelier than usual.", "In an intermetallic compound, boride, carbide or silicide of a transition metal, the gap in r²SCAN can be too wide as well as too narrow.", "With spin–orbit coupling a gap in r²SCAN is usually too narrow, so it needn't be nearer the real one than the gap without."], "values": {"r²SCAN_gap_without_the_coupling_eV": 0.2, "r²SCAN_gap_with_the_coupling_eV": 0.0}, "structure": {"cell": {"a": 4.892, "b": 4.809, "c": 12.781}, "sites": [["Fr", "2a", 0, 0, 0], ["K", "2b", 0.5, 0, 0.2791], ["Au", "2a", 0, 0, 0.7152], ["Au", "2b", 0.5, 0, 0.5959]], "relaxed_in": "r²SCAN", "starting_structure": "a guess, made by putting other elements into another crystal's structure, with its cell estimated from like compounds, by learned potentials and a fit to DFT's volumes"}, "ground_state": {"method": "r²SCAN", "program": "dft", "energy_above_hull_meV_per_atom": 31, "magnetic_order": "none"}, "notes_on_the_results": {"notes": ["With the coupling any gap is under 0.05 eV in this functional, so there are no band edges to tell of."]}, "run_times": {"this_property": ["r²SCAN+SOC single point with band energies (4 atoms, 120 k-points, with a search for the band edges over many further k-points): 88 s on 16 vCPUs (Intel Xeon)."]}}